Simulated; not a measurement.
{"formula": "Ba4AgSbI2", "space_group": "P2/m", "property": "magnetic ground state among collinear orders", "method": {"name": "r²SCAN+rVV10", "program": "dft", "known_error": "On metals with no moment on V to Ni or in an f shell in our tests, it told rightly whether a magnet has a net moment or is an antiferromagnet in 4 of 7, gave moments to 7 of 18 that have no magnetic order, and made weak magnets' moments several times too large. Its competing phases and elements may have used any of our builds. Put on one zero, their energies agreed within 0.13 meV per atom in nine of ten, but about one magnetic run in fifty ended in another state."}, "notes": ["The moments are spins alone, and a site's is that within a sphere whose radius is about 0.4 of its atom's shortest bond.", "A label such as Ba1 counts that element's sites, in the structure's order.", "The values leave out spin–orbit coupling."], "caution": "Some of these results are doubtful; see the notes after them.", "structure": {"cell": {"a": 8.405, "b": 4.929, "c": 8.844, "beta": 108.58}, "sites": [["Ba", "2m", 0.2546, 0, 0.7758], ["Ba", "2n", 0.2398, 0.5, 0.2267], ["Ag", "1a", 0, 0, 0], ["Sb", "1e", 0.5, 0.5, 0], ["I", "1f", 0, 0.5, 0.5], ["I", "1g", 0.5, 0, 0.5]], "relaxed_in": "r²SCAN+rVV10", "starting_structure": "a calculated one from the Alexandria database"}, "values": {"magnetic_order": "antiferromagnetic", "kind_of_order_is_decided_in_this_method": true, "net_moment_μB_per_formula_unit": 0.0, "site_moments_μB": {"Ba1": [0.05, -0.05], "Ba2": [0.1, -0.1], "Ag": [0.14, -0.14], "Sb": [0.01, -0.01]}, "list_of_orders": [{"order": "the ground state's order (spins opposed in none of the Ag–Ag pairs at 8.41 Å and all at 8.85 Å)", "energy_meV_per_magnetic_atom": -17.7}, {"order": "spins opposed in all of the Ag–Ag pairs at 8.41 Å and all at 8.85 Å", "energy_meV_per_magnetic_atom": -8.1}, {"order": "parallel spins", "energy_meV_per_magnetic_atom": 0}, {"order": "spins opposed in all of the Ag–Ag pairs at 8.41 Å and none at 8.85 Å", "energy_meV_per_magnetic_atom": 4.8}]}, "ground_state": {"method": "r²SCAN+rVV10", "program": "dft", "energy_above_hull_meV_per_atom": 64}, "notes_on_the_results": {"notes": ["By their coarse meshes of k-points, the list's energies can be several meV off.", "Spins are parallel out to 8.40 Å, and opposed in all of the Ag–Ag pairs at 8.84 Å and in none at 9.74 Å. Each spin is spread over several atoms or lies between them. The spin density's absolute value adds up to 1.58 μB per formula unit, and the moments within atomic spheres, without their signs, to 0.45. The state that counts as parallel spins has a net moment of 1.52 μB per formula unit. DFT often gives a metal weak moments that the real one lacks, so this one's may not be real.", "This is the lowest state found from 22 collinear starts. The list's distances and energies, per Ag, are from rougher runs with fewer k-points, on the structure relaxed from parallel spins. With the two compared states relaxed and with the full k-points, this state lies 14.9 meV per Ag below parallel spins. Most of the moment lies outside the spheres of the atoms that count as magnetic, so these energies aren't couplings between those atoms' spins. The list leaves out the starts that lost their opposed spins, or that were compared only on other k-points, and some higher states. On the structure relaxed from parallel spins, this order lies 14.6 meV per Ag below them with the full k-points, and 13.2 below them with a finer mesh."]}}